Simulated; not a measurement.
{"formula": "Sr3ZnPtO6", "space_group": "R-3c", "property": "vacancy", "of": {"defect": "Pt vacancy", "charge": 0}, "method": {"name": "r²SCAN supercell, relaxed in a fixed cell", "program": "dft", "known_error": "In 25 pure metals the vacancy's energy was 0.3 eV from the measured one on average and up to 1.1 eV off, and five vacancies other than O's in compounds with a gap were 0.2 to 1.1 eV too low; no alloy or metallic compound was checked, and of magnetic compounds only two oxides, whose O vacancies were 0.3 and 0.9 eV too high."}, "notes": ["It is in a supercell of 88 atoms that repeats every 11.2 Å.", "In the compound the chemical potential of Pt is at most its element's, and wherever it is lower, the vacancy costs less by as much.", "Only the neutral defect was calculated, though in a crystal with a gap a charged one may cost less.", "The values leave out spin–orbit coupling.", "The remaining notes are on the crystal's structure and ground state.", "In our tests on compounds of Rh, Ir, Pd, Pt or Au with oxygen or a halogen, the gap in r²SCAN was typically 30 to 50% narrower than HSE06's, which may itself be too wide."], "caution": "Some of these results are doubtful; see the notes after them.", "values": {"formation_energy_with_its_atom_put_in_its_element_eV": 4.85, "the_same_with_no_atom_moved_eV": 7.64, "element_as": "fcc Pt (space group Fm-3m)", "change_of_net_moment_muB": null}, "structure": {"cell": {"a": 9.602, "c": 11.245}, "sites": [["Sr", "18e", 0.3644, 0, 0.25], ["Zn", "6a", 0, 0, 0.25], ["Pt", "6b", 0, 0, 0], ["O", "36f", 0.0202, 0.1727, 0.3861]], "relaxed_in": "r²SCAN", "starting_structure": "a measured one from the Crystallography Open Database"}, "ground_state": {"method": "r²SCAN", "program": "dft", "energy_above_hull_meV_per_atom": 0, "magnetic_order": "none"}, "notes_on_the_results": {"notes": ["Relaxing moves the nearest atoms: 6 O by 0.21 Å outwards. The distances that shorten by 0.4 Å or more, to under 3.6 Å, are 6 Sr–Zn from 3.59 to 3.06 Å, 1 Zn–Zn from 5.62 to 3.20 Å and 6 O–Zn from 4.38 to 3.41 Å. Further out, 2 Zn move by 1.2 Å.", "It has no moment. A state with 3.5 μB lies 0.20 eV lower in this cell. It was set aside, since it lies higher once each has its estimated correction for band filling. That estimate is rough for such a vacancy, so its moment is unsure. The crystal's gap in r²SCAN is 3.09 eV, and the vacancy leaves 4.0 holes in the valence band or near it. Further empty levels lie down to about 0.1 eV under the conduction band. Electrons or holes crowd the band of so small a cell, and an estimate of that, 0.88 eV, has been taken off the energy. Even so, the vacancy's energy can lie 0.5 eV from a lone one's.", "Many real oxides, nitrides and halides trap a hole on one or two anions beside a cation's vacancy, and a functional without exact exchange tends to spread it. So such a vacancy's empty levels may lie much deeper in the gap, and nothing here shows that it is a shallow acceptor.", "One O lies 6.4 Å away, about as far as the supercell reaches, yet its bond to one Zn, which is 5.6 Å from the defect, goes from 2.19 to 2.32 Å. So the distortion may be that of the defect and its copies together, and a lone one's may differ. A learned potential (PET-OMat) gave DFT its first guess. It also pushed the atoms around this vacancy to look for other minima, and the lowest that it reached in that way led DFT to a higher form. From the undistorted crystal, DFT reached the same energy. Five further starting structures for DFT had a new bond or two between the vacancy's anions, or one anion moved into the empty site. Those gave no clearly lower form. Also relaxed: the same site from a pushed guess, 1.07 eV higher (its largest move is O's 2.03 Å and its shortest new contact is O–O at 1.46 Å); the same site from a starting structure with an anion in the empty site, 1.55 eV higher (its largest move is O's 1.83 Å and its shortest new contact is O–O at 1.45 Å); the same site from a starting structure with bonded anions, 1.94 eV higher (its largest move is O's 1.44 Å and its shortest new contact is O–O at 1.40 Å); the same site from a starting structure with bonded anions, 2.00 eV higher; the same site from a starting structure with bonded anions, 2.08 eV higher."]}, "run_times": {"this_property": ["The learned potential PET-OMat, relaxations of a supercell with a vacancy (87 atoms, 1 defect position): 54 s on 16 vCPUs (Intel Xeon).", "r²SCAN relaxation in a fixed cell, 14 runs (4 k-points): from 25 s (88 atoms, 6 steps) to 2.4 min (87 atoms, spin-polarised, 18 steps) on 16 vCPUs (AMD EPYC), summing to 11 min.", "r²SCAN single point, 19 runs (87 atoms): from 19 s to 40 s (both of those: 4 k-points, spin-polarised) on 16 vCPUs (AMD EPYC), summing to 9.4 min.", "r²SCAN single point, 3 runs: from 8 s (22 atoms, 16 k-points) to 34 s (87 atoms, 4 k-points) on 4 vCPUs (AMD EPYC), summing to 55 s.", "r²SCAN single point (87 atoms, 4 k-points, spin-polarised): 94 s on 4 vCPUs (Intel Xeon).", "Together these used 5.9 vCPU-hours.", "Its runs, timed or not, include those on the perfect crystal, but not any shared ones behind its element's energy."]}}